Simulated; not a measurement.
{"formula": "Sr3TeO6", "space_group": "R-3", "property": "elastic stiffness", "method": {"name": "r²SCAN, from the stresses under strains of about 1% with the atoms relaxed, at 0 K", "program": "dft", "known_error": "In our tests of r²SCAN on semiconductors and insulators without moments, the bulk modulus was typically 6% from the measured one (167 crystals), and the shear modulus 4%, mostly too high (57)."}, "notes": ["The constants are the independent ones, in Voigt's notation, with x along a and y in the plane of a and b.", "The first three moduli are a polycrystal's, as Hill's means of Reuss's and Voigt's bounds, and they give the sound speeds and the Debye temperature. The hydrostatic bulk modulus is a single crystal's, in the limit of zero pressure. The minimum conductivity is Cahill's estimate of what vibrations alone would carry in the same solid fully disordered, at high temperature, and isn't the crystal's.", "An elastically stable crystal can still have unstable vibrations.", "The values leave out spin–orbit coupling.", "The remaining notes are on the crystal's structure and ground state.", "The gap in r²SCAN is typically 20 to 30% too narrow, by our tests."], "caution": "The crystal's structure or ground state is in some doubt; see the notes after the results.", "values": {"bulk_modulus_GPa": 97.2, "shear_modulus_GPa": 37.2, "young_modulus_GPa": 98.9, "poisson_ratio": 0.33, "elastically_stable": true, "elastic_constants_GPa": {"C11": 160, "C12": 66.7, "C13": 73.6, "C33": 130, "C44": 32.6, "C14": 0.3, "C15": 6.0}, "density_g_per_cm3": 4.98, "hydrostatic_bulk_modulus_GPa": 96.9, "bulk_modulus_bounds_GPa": [96.9, 97.5], "shear_modulus_bounds_GPa": [36.2, 38.1], "universal_anisotropy_index": 0.26, "bulk_over_shear_modulus": 2.62, "young_moduli_along_x_y_z_GPa": [111, 111, 82.2], "linear_compressibilities_along_x_y_z_per_TPa": [3.03, 3.03, 4.26], "longitudinal_sound_speed_km_per_s": 5.43, "transverse_sound_speed_km_per_s": 2.73, "mean_sound_speed_km_per_s": 3.06, "debye_temperature_K": 360, "minimum_lattice_thermal_conductivity_W_per_m_K": 0.95}, "structure": {"cell": {"a": 9.868, "c": 11.546}, "sites": [["Sr", "18f", 0.0375, 0.2689, 0.2088], ["Te", "3a", 0, 0, 0], ["Te", "3b", 0, 0, 0.5], ["O", "18f", 0.0251, 0.1705, 0.9012], ["O", "18f", 0.0264, 0.1769, 0.4072]], "relaxed_in": "r²SCAN", "starting_structure": "a calculated one from the Alexandria database"}, "ground_state": {"method": "r²SCAN", "program": "dft", "energy_above_hull_meV_per_atom": 37, "magnetic_order": "none"}, "notes_on_the_results": {"notes": ["The remaining notes are on the crystal's structure and ground state.", "The crystal lies 37 meV per atom above another structure of this formula, a measured one (COD 8104520) in space group P-1."]}, "run_times": {"this_property": ["r²SCAN relaxation in a fixed cell for the elastic constants, 5 runs (20 atoms, 54 k-points): from 6 s (2 steps) to 42 s (5 steps) on 16 vCPUs (Intel Xeon), summing to 1.8 min."]}}